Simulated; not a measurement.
{"formula": "FeO(OH)", "space_group": "Cmc2_1", "property": "band gap", "method": {"name": "HSE06, without phonons or spin–orbit coupling", "program": "dft", "known_error": "In our tests on 44 magnetic insulators of 3d metals, HSE06 missed the measured gap, mostly an edge of absorption, by 0.7 eV on average, and was usually too wide."}, "notes": ["Whether the gap is direct is judged in the zone of the magnetic cell, which is twice as large as the crystal's primitive cell and folds its bands.", "Excitations within a partly filled d shell can absorb light far below this gap.", "The remaining notes are on the crystal's structure and ground state.", "A real form can lie above another if it is made at high pressure or temperature. DFT can also misrank two forms, as r²SCAN puts rutile above anatase, and hcp Co above bcc.", "r²SCAN+U+rVV10 can choose the wrong magnetic order, or give one to a crystal that really has none."], "caution": "The crystal's structure or ground state is in some doubt; see the notes after the results.", "structure": {"cell": {"a": 3.063, "b": 12.39, "c": 3.882}, "sites": [["Fe", "4a", 0, 0.1765, 0], ["O", "4a", 0, 0.2093, 0.4994], ["O", "4a", 0, 0.429, 0.5034], ["H", "4a", 0, 0.4821, 0.3098]], "relaxed_in": "r²SCAN+U+rVV10 (U = 2.5 eV on Fe)", "starting_structure": "a measured one from the Crystallography Open Database"}, "values": {"band_gap_eV": 3.26, "gap_type": "indirect", "least_direct_gap_eV": 3.32, "sizes_of_the_largest_moments_within_atomic_spheres_μB": {"Fe": 4.02, "O": 0.18}}, "measured": ["Measured on FeO(OH) (α (goethite), Pnma): ordered moment 4 μB (for Fe).", "Measured on FeHO2 (Pnma): ordered moment 3.8 μB (powder, for Fe, quoted from Bocquet and Kennedy)."], "ground_state": {"method": "r²SCAN+U+rVV10", "program": "dft", "energy_above_hull_meV_per_atom": 31, "band_gap_eV": 2.3, "magnetic_order": "antiferromagnetic"}, "notes_on_the_results": {"notes": ["The remaining notes are on the crystal's structure and ground state.", "An atom of Fe has a shortest bond of 1.98 Å, against 1.81 in the starting structure. So it may have ended in a higher spin state than the real crystal's, and then the structure, moments and gap aren't the real one's.", "The crystal lies 31 meV per atom above another structure of this formula, a measured one (COD 2211652) in space group Pnma."]}, "run_times": {"this_property": ["HSE06 single point with band energies (16 atoms, 60 k-points, bands at 5 k-points, spin-polarised): 27 s on 16 vCPUs (AMD EPYC)."]}}